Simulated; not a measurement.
{"formula": "LaRhSb", "space_group": "I4_1md", "property": "relaxed structure and formation energy", "method": {"name": "r²SCAN+rVV10", "program": "dft"}, "notes": ["A learned potential took the relaxation's first steps, and DFT finished it. No distortion of lower symmetry was looked for, except any that an order of spins or orbitals brings, so the crystal may be unstable against one.", "The values with spin–orbit coupling rest on a further run, with no atom moved. All the others leave it out.", "The hull is built from a list of measured and predicted phases of these elements, in the same method. Most of those were relaxed by a learned potential and then loosely by DFT, which in a few left the potential's cell as it was.", "In our tests the cohesive energies of 22 transition metals missed by 0.4 eV per atom on average, and a compound carries its elements' errors in proportion.", "The states at the Fermi level are averaged over about 0.1 eV.", "The formation energy is relative to double hcp La, fcc Rh and rhombohedral Sb."], "structure": {"cell": {"a": 4.266, "c": 16.386}, "sites": [["La", "4a", 0, 0, 0], ["Rh", "4a", 0, 0, 0.4322], ["Sb", "4a", 0, 0, 0.5906]], "relaxed_in": "r²SCAN+rVV10", "before_relaxation": {"source": "a calculated one from the Alexandria database", "space_group": "I4_1md", "cell": {"a": 4.285, "c": 16.553}, "sites": [["La", "4a", 0, 0, 0], ["Rh", "4a", 0, 0, 0.4335], ["Sb", "4a", 0, 0, 0.5915]]}}, "values": {"formation_energy_eV_per_atom": -1.086, "energy_above_hull_meV_per_atom": 19, "cohesive_energy_eV_per_atom": 5.37, "band_gap_eV": 0.0, "states_at_fermi_level_per_eV_per_atom": 0.5, "unenhanced_sommerfeld_coefficient_mJ_per_K2_per_mol_of_atoms": 1.17, "density_g_per_cm3": 8.1, "volume_Å3_per_atom": 24.85, "magnetic_order": "none", "formation_energy_with_spin_orbit_eV_per_atom": -1.085, "band_gap_with_spin_orbit_eV": 0.0, "states_at_fermi_level_with_spin_orbit_per_eV_per_atom": 0.5, "dimensions_of_bonding": 3, "is_polar": true, "nearest_neighbours_Å": {"Rh–Sb": 2.59, "La–Rh": 3.21}, "neighbours": {"La": "6 Rh (4 at 3.21 and 2 at 3.67 Å) and 6 Sb (4 at 3.36 and 2 at 3.37 Å)", "Rh": "3 Sb (1 at 2.59 and 2 at 2.61 Å) and 6 La (4 at 3.21 and 2 at 3.67 Å)", "Sb": "3 Rh (1 at 2.59 and 2 at 2.61 Å) and 6 La (4 at 3.36 and 2 at 3.37 Å)"}, "lowest_mixture_of_other_formulas": [{"formula": "LaRh2Sb2", "space_group": "P4/nmm", "share_of_atoms": 0.417, "formation_energy_eV_per_atom": -0.948, "structure_is_by_analogy": true}, {"formula": "LaSb", "space_group": "Fm-3m", "share_of_atoms": 0.333, "formation_energy_eV_per_atom": -1.52, "structure_is_from": "the Materials Project"}, {"formula": "LaRh2", "space_group": "Fd-3m", "share_of_atoms": 0.25, "formation_energy_eV_per_atom": -0.729, "structure_is_from": "the Materials Project"}], "energy_above_that_mixture_meV_per_atom": -2}, "measured": ["Measured on LaRhSb (Pnma): Sommerfeld coefficient 2.57 mJ/(K²·mol of atoms).", "Measured on LaRhSb (Pnma): band gap 0 eV (a metal, no gap)."], "notes_on_the_results": {"notes": ["The crystal lies 19 meV per atom above another structure of this formula, one from the Materials Project in space group Pnma. That structure has a formation energy of −1.104 eV per atom and 23.2 Å³ per atom, and is listed with 12 atoms in its primitive cell. On its own mesh of k-points, that structure's gap is zero in r²SCAN+rVV10.", "The relaxed crystal is itself among the listed phases, one built by analogy with a form of LaRhAs.", "No lower state came from starting with parallel or opposed spins."], "on_the_method": {"known_error": "On compounds with a large volume per atom in our tests, it missed measured formation enthalpies by 0.06 eV per atom and volumes by 1.7% on average. Its competing phases and elements may have used any of our builds. Put on one zero, their energies agreed within 0.13 meV per atom in nine of ten, but about one magnetic run in fifty ended in another state."}}, "run_times": {"relaxation_and_ground_state": ["The learned potential PET-MAD, first guess at the structure, which DFT may not use (6 atoms): 14 s on 4 vCPUs (AMD EPYC).", "r²SCAN+rVV10 single point, 9 runs (6 atoms): from 9 s (243 k-points, light settings) to 34 s (243 k-points, spin-polarised, light settings) on 4 vCPUs (Intel Xeon), summing to 2.9 min.", "r²SCAN+rVV10 single point, 4 runs (12 atoms, spin-polarised, light settings): from 20 s (144 k-points) to 24 s (128 k-points) on 16 vCPUs (Intel Xeon), summing to 89 s.", "r²SCAN+rVV10 relaxation (6 atoms, 243 k-points, 5 steps): 28 s on 4 vCPUs (Intel Xeon).", "r²SCAN+rVV10 single point with band energies (6 atoms, 400 k-points, bands at 157 k-points): 19 s on 16 vCPUs (Intel Xeon).", "r²SCAN+rVV10 single point with density of states (6 atoms, 147 k-points, 1,176-point k-mesh for the density of states): 25 s on 4 vCPUs (Intel Xeon).", "r²SCAN+rVV10+SOC single point with density of states (6 atoms, 147 k-points, 1,176-point k-mesh for the density of states): 34 s on 16 vCPUs (Intel Xeon).", "Together these used 54 vCPU-minutes."]}}